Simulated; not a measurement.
{"formula": "AgBiP2Se6", "space_group": "R-3", "property": "relaxed structure and ground state", "method": {"name": "r²SCAN", "program": "dft", "spin_orbit_shift_from": {"band gap": "r²SCAN+SOC", "formation energy": "r²SCAN+SOC"}, "in_general": "The crystal is relaxed with density functional theory in a plane-wave PAW code, using r²SCAN, a meta-GGA functional, with spin. DFT starts from a learned potential's guess (PET-MAD or PET-OMat) where that lies near the starting structure, and from the starting structure too where the guess goes far. A few collinear magnetic orders are tried wherever a moment survives, and the relaxation keeps the starting symmetry unless such an order lowers it. All this is at 0 K, for perfectly ordered crystals, without zero-point energy, spin–orbit coupling, a Hubbard U or long-range dispersion forces.", "caveats": ["The edges weren't searched for, so the gap with spin–orbit coupling may be narrower."]}, "values": {"volume_Å3_per_atom": 27.2, "density_g_per_cm3": 5.21, "formation_energy_eV_per_atom": -0.247, "cohesive_energy_eV_per_atom": 2.96, "band_gap_eV": 1.71, "least_direct_gap_eV": 1.81, "formation_energy_with_spin_orbit_eV_per_atom": -0.219, "band_gap_with_spin_orbit_eV": 1.37, "magnetic_order": "none"}, "structure": {"cell": {"a": 6.711, "c": 41.838}, "sites": [["Ag", "6c", 0, 0, 0.0906], ["Bi", "6c", 0, 0, 0.4136], ["P", "6c", 0, 0, 0.2233], ["P", "6c", 0, 0, 0.2776], ["Se", "18f", -0.0052, 0.3663, 0.6257], ["Se", "18f", 0.0157, 0.6531, 0.8736]], "relaxed_in": "r²SCAN", "starting_structure": "a measured one from the Crystallography Open Database", "before_relaxation": {"space_group": "R-3", "cell": {"a": 6.652, "c": 39.615}, "sites": [["Ag", "6c", 0, 0, 0.0944], ["Bi", "6c", 0, 0, 0.412], ["P", "6c", 0, 0, 0.2221], ["P", "6c", 0, 0, 0.279], ["Se", "18f", 0.0012, 0.3761, 0.6278], ["Se", "18f", 0.0098, 0.6437, 0.8712]]}}, "measured": ["Measured at an unlisted temperature: a = 6.652 Å and c = 39.615 Å (Gave et al., Inorganic Chemistry, 2005; COD 4327327). The relaxed volume is 7.5% larger. In the measured cell, the relaxed fractional coordinates put every atom within 0.16 Å of its measured place."], "notes_on_the_results": {"notes": ["Relaxed AgBiP₂Se₆: space group R-3, 20 atoms in the primitive cell, 27.20 Å³ per atom, 5.21 g/cm³", "Neighbours: Ag has 6 Se (3 at 2.81 and 3 at 2.99 Å) [AgSe₆ octahedron, angles 77 to 98°]. Bi has 6 Se (3 at 2.96 and 3 at 2.97 Å) [BiSe₆ octahedron, angles 82 to 95°]. P1 has 3 Se at 2.20 Å and 1 P at 2.27 Å. P2 has 3 Se at 2.19 Å and 1 P at 2.27 Å. Se1 has 1 P at 2.19 Å, 1 Bi at 2.97 Å and 1 Ag at 2.99 Å. Se2 has 1 P at 2.20 Å, 1 Ag at 2.81 Å and 1 Bi at 2.96 Å. The shortest Ag–Bi distance is 3.90 Å.", "The strongest bonds, judged by their lengths, form layers, and the shortest contact between those is Se–Se at 4.05 Å.", "DFT ends in this structure both from the starting structure and from a learned potential's guess.", "Formation energy: −0.247 eV per atom, from fcc Ag (space group Fm-3m), rhombohedral Bi (space group R-3m), black P (space group Cmce; measured enthalpies usually start from red P or else from white P, which lies higher) and trigonal Se (space group P3_121).", "Magnetism: no moments survive from a start with parallel spins.", "Band gap (r²SCAN): 1.71 eV, indirect, from a point near k = (0.16, 0.14, 0.28) to Γ. At their nearest, the two edges' k-points lie 0.29 Å⁻¹ apart. The least direct gap is 1.81 eV, at Γ. Here k is in the reciprocal axes of the conventional cell.", "Band gap in r²SCAN, with spin–orbit coupling: 1.37 eV, against 1.71 eV without it. The edges weren't searched for, so the gap with it may be narrower. With it the least direct gap is 1.43 eV.", "In r²SCAN the coupling raises the formation energy by 0.028 eV per atom, to −0.219."]}, "run_times": {"this_calculation": ["r²SCAN single point, 3 runs (20 atoms): from 7 s (16 k-points) to 15 s (25 k-points, spin-polarised) on 4 vCPUs (AMD EPYC), summing to 36 s.", "r²SCAN relaxation, 4 runs (20 atoms): from 6 s (16 k-points, 3 steps) to 24 s (25 k-points, 7 steps) on 16 vCPUs, summing to 54 s.", "r²SCAN single point with band energies, 4 runs (20 atoms, 25 k-points): from 6 s (bands at 19 k-points) to 25 s (bands at 33 k-points) on 16 vCPUs, summing to 51 s.", "r²SCAN+SOC single point with band energies (20 atoms, 16 k-points, bands at 10 k-points): 21 s on 16 vCPUs (Intel Xeon).", "Together these used 36 vCPU-minutes."]}}